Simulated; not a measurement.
{"material": "amorphous Al₅₄La₃₉Ta₇ oxide", "family": "amorphous high-κ oxides", "design": {"base": "Al", "second": "Ta", "second_percent": 7, "third": "La", "third_percent": 39, "fourth": null, "fourth_percent": 0, "nitrogen": 0}, "nominal_atomic_percent": {"Al": 21.01, "La": 15.18, "O": 61.09, "Ta": 2.72}, "method": "The learned potential PET-MAD-S 1.6 cooled 6 melts of about 98 atoms (starting temperature 3400 to 4000 K) at 75 to 87 K/ps, with its pressure corrected to DFT's, to 45% of their starting temperature, and then to 300 K in a few ps. r²SCAN+rVV10 then relaxed each glass's atoms and volume at 0 K. Springs kept the hot anions from pairing. So fast a quench leaves more disorder than a real glass has, and the composition may really crystallise or unmix. VASP then calculated the cells in r²SCAN+rVV10 at one k-point, without spin. A cell counts as relaxed if no force is over 0.15 eV/Å. A learned potential proposes how the ions follow a strain or a field, and directions in which it slides are pinned. That can leave one cell's modulus a fifth too high. The moduli are Voigt's averages, an upper bound. Neighbours are counted within 1.32 times the cation's usual distance to its three nearest anions, and their means are over the cations. The mean bond length averages each kind of bond's median. The formation energy is from the elements' crystals and molecules, whose runs had their own cutoff and k-meshes, with no correction. The electrons' responses are plain r²SCAN's. The spectrum is of independent electrons on a finer mesh, with the empty bands raised by HSE06's shift. Tauc's line is fitted where α is 30,000 to 200,000 per cm, and no gap is given where it ends well below the cells' lowest transitions. The index is at 633 nm, from ε∞ in a finite field, with that spectrum's dispersion.", "check_against_measurements": {"summary": "Against measurements on dense films and bulk glasses of oxides and oxynitrides, this method's mean error, and its root-mean-square error in a change, were: density 1% low and 5% (45 cases); Young's modulus 18% low and 21% (29 cases); index 1% high and 3% (34 cases); dielectric constant κ 3% low and 37% (76 cases); Tauc gap 13% low and 23% (31 cases, and 1 with no value). Over amorphous materials of all sorts, they were 1% high and 2% for 50 bond lengths, and 1% high and 13% for 53 coordination numbers. No formation energy or thermal conductivity was compared.", "properties": {"density": {"bar": "met", "least_change_taken_as_resolved": "12%"}, "Young's modulus": {"bar": "missed, with an error in a change of 21% (23% among films), against a bar of 11% and 64% for predicting no change", "least_change_taken_as_resolved": "26%"}, "refractive index": {"bar": "missed, with an error in a change of 4.1% among films, against a bar of 3.5% and 19% for predicting no change", "least_change_taken_as_resolved": "7%"}, "dielectric constant κ": {"bar": "missed, with an error in a change of 37% (45% among films), against a bar of 15% and 90% for predicting no change", "least_change_taken_as_resolved": "57%"}, "Tauc gap": {"bar": "missed, with an error in a change of 23%, against a bar of 9% and 39% for predicting no change", "least_change_taken_as_resolved": "26%"}, "mean bond length": {"bar": "missed, with an error in a change of 2.7% among films, against a bar of 2% and 22% for predicting no change", "least_change_taken_as_resolved": "4%"}, "mean coordination number": {"bar": "missed, with an error in a change of 13% (15% among films), against a bar of 10% and 69% for predicting no change", "least_change_taken_as_resolved": "17%"}}}, "known_limit": "In the comparison with measurements, five of nine films with much La or Zr had a calculated κ of 1.6 to 1.8 times the measured one, though two of LaLuO₃ had a third too little. So a rise in κ that comes from adding either may not be real.", "density_g_per_cm3": {"mean": 5.007, "standard_error": 0.05, "cells": 6}, "youngs_modulus_gpa": {"mean": 94.747, "standard_error": 1.481, "cells": 6}, "refractive_index": {"mean": 1.872, "standard_error": 0.008, "cells": 4}, "static_dielectric_constant": {"mean": 16.388, "standard_error": 0.784, "cells": 4}, "tauc_gap_ev": {"mean": 5.506, "standard_error": 0.063, "cells": 4}, "mean_coordination": {"mean": 5.443, "standard_error": 0.029, "cells": 6}, "mean_bond_length_angstrom": {"mean": 2.158, "standard_error": 0.006, "cells": 6}, "formation_energy_ev_per_atom": {"mean": -3.446, "standard_error": 0.004, "cells": 6}, "reuss_lower_bound_on_youngs_modulus_gpa": 85.811, "neighbours": {"Al": {"O": {"number": 4.226, "median_distance_angstrom": 1.773}}, "La": {"O": {"number": 7.067, "median_distance_angstrom": 2.503}}, "O": {"Al": {"number": 1.452, "median_distance_angstrom": 1.773}, "La": {"number": 1.762, "median_distance_angstrom": 2.503}, "Ta": {"number": 0.255, "median_distance_angstrom": 1.968}}, "Ta": {"O": {"number": 5.75, "median_distance_angstrom": 1.968}}}, "spectrum": {"note": "Near and below the gap it includes the defect states that so fast a quench leaves.", "photon_energy_ev": [4.5, 5.0, 5.5, 6.0, 6.5, 7.0, 7.5, 8.0, 8.5], "epsilon_2": [0.0, 0.002, 0.034, 0.27, 0.945, 2.033, 2.806, 3.064, 3.221]}, "notes_on_the_results": {"remarks": ["HSE06's highest filled and lowest empty levels at Γ, which may be a defect's, lie 4.97, 5.03, 5.44, 5.39 eV apart in the cells. It puts the six levels on each side of the gap 1.16 eV further apart, on average, than r²SCAN does.", "Tauc's line is fitted to the cells' mean r²SCAN spectrum of independent electrons, raised by that much, where α is 30,000 to 200,000 cm⁻¹. α first reaches 10,000 cm⁻¹ at 5.65 eV and 100,000 cm⁻¹ at 6.40 eV.", "The cells' own indices are 1.873, 1.849, 1.884, 1.883, and those cells' mean density is 5.028 g/cm³."]}, "run_times": ["melt and quench on the learned potential PET-MAD-S 1.6 (with VASP's single points, to correct its pressure), 6 runs (97 to 103 atoms): 3,171 to 7,153 s each on 4 vCPUs (AMD EPYC, Intel Xeon).", "r²SCAN+rVV10 relaxation in VASP, 6 runs (97 to 103 atoms): 354 to 3,062 s each on 16 vCPUs (AMD EPYC, Intel Xeon).", "r²SCAN response to a field in VASP, 4 runs (97 to 103 atoms): 1,240 to 1,854 s each on 16 vCPUs (AMD EPYC).", "r²SCAN+rVV10 force constants in VASP, 4 runs (97 to 103 atoms): 521 to 992 s each on 16 vCPUs (AMD EPYC).", "r²SCAN+rVV10 elastic constants in VASP, 6 runs (97 to 103 atoms): 933 to 2,946 s each on 16 vCPUs (AMD EPYC).", "HSE06 levels in VASP, 4 runs (97 to 103 atoms): 162 to 465 s each on 16 vCPUs (AMD EPYC, Intel Xeon).", "r²SCAN optical spectrum in VASP, 4 runs (97 to 103 atoms): 540 to 735 s each on 16 vCPUs (AMD EPYC, Intel Xeon)."]}